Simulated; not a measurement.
{"formula": "Ca3SbBO3", "space_group": "P6_3/mmc", "property": "dielectric response", "method": {"name": "r²SCAN perturbation theory, at 0 K", "program": "dft", "known_error": "In our tests against measurements, in r²SCAN, electronic permittivities of main-group and closed-shell compounds were typically 4% too high (65 crystals), and static ones under 20 were 4% off (85, mostly measured at room temperature)."}, "notes": ["The indices and the reflectance, at normal incidence, hold well below the gap and above the vibrations, and the polarisability is by Clausius and Mossotti's relation. A single permittivity is a mean over directions, and the single index and the reflectance follow from the mean electronic permittivity. The principal indices are listed lowest first, and the birefringence is their spread.", "Tensors have x along a and y in the plane of a and b, and a Born tensor is that of the atom at its site's listed position, with a row for each direction of the field. An element's sites are numbered in the structure's order.", "The listed frequencies are harmonic, at Γ and transverse, with each degenerate set given once. Stability away from Γ wasn't calculated.", "The values leave out spin–orbit coupling.", "The remaining notes are on the crystal's structure and ground state.", "The gap in r²SCAN is typically 20 to 30% too narrow, by our tests.", "With spin–orbit coupling a gap in r²SCAN is usually too narrow, so it needn't be nearer the real one than the gap without."], "structure": {"cell": {"a": 5.132, "c": 12.781}, "sites": [["Ca", "2b", 0, 0, 0.25], ["Ca", "4f", "1/3", "2/3", 0.6135], ["Sb", "2a", 0, 0, 0], ["B", "2c", "1/3", "2/3", 0.25], ["O", "6h", 0.4879, 0.9758, 0.25]], "relaxed_in": "r²SCAN", "starting_structure": "a calculated one, made by putting other elements into a structure from the Materials Project or the Crystallography Open Database and relaxing it with the learned potential PET-OMat"}, "values": {"static_permittivity": 12.5, "electronic_permittivity": 4.99, "ionic_permittivity": 7.53, "refractive_index": 2.23, "principal_refractive_indices": [2.16, 2.269, 2.269], "birefringence": 0.11, "reflectance_below_the_gap": 0.146, "electronic_polarisability_Å3_per_formula_unit": 19.9, "static_permittivity_tensor": [[13.8, 0, 0], [0, 13.8, 0], [0, 0, 9.98]], "electronic_permittivity_tensor": [[5.15, 0, 0], [0, 5.15, 0], [0, 0, 4.66]], "born_charges_e": [{"site": "Ca1", "mean": 2.38, "tensor": [[2.16, 0, 0], [0, 2.16, 0], [0, 0, 2.82]]}, {"site": "Ca2", "mean": 2.31, "tensor": [[2.3, 0, 0], [0, 2.3, 0], [0, 0, 2.32]]}, {"site": "Sb", "mean": -2.51, "tensor": [[-2.6, 0, 0], [0, -2.6, 0], [0, 0, -2.33]]}, {"site": "B", "mean": 2.31, "tensor": [[3.08, 0, 0], [0, 3.08, 0], [0, 0, 0.78]]}, {"site": "O", "mean": -2.27, "tensor": [[-2.11, 0, 0], [0, -2.71, 0], [0, 0, -1.97]]}], "infrared_active_frequencies_cm-1": [110, 148, 178, 213, 237, 280, 593, 722, 1273], "permittivity_that_each_adds": [1.85, 0.43, 1.44, 0.23, 2.23, 1.03, 0.02, 0.09, 0.21], "other_optical_frequencies_cm-1": [75, 80, 80, 80, 126, 127, 176, 178, 179, 215, 242, 245, 249, 262, 273, 367, 595, 747, 975, 975, 1274], "highest_polar_longitudinal_frequency_cm-1": 1313}, "ground_state": {"method": "r²SCAN", "program": "dft", "energy_above_hull_meV_per_atom": 0, "magnetic_order": "none"}, "notes_on_the_results": {"notes": ["Of the 7.53 that the ions add to the mean permittivity, 2.23 comes from the vibration at 237 cm⁻¹ (kinetic energy 59% Ca and 36% O), 1.85 from that at 110 cm⁻¹ (58% Sb and 30% Ca) and 1.44 from that at 178 cm⁻¹ (71% Ca and 25% O). The polar vibrations' mean frequency, weighted by what each adds and taken over inverse squares, is 165 cm⁻¹.", "The lowest optical vibration's kinetic energy is 92% Sb, and the highest one's 75% B and 25% O.", "The structure's symmetry forbids piezoelectricity."]}, "run_times": {"this_property": ["r²SCAN DFPT Γ-point phonons, permittivity and Born charges with their ground state (16 atoms, 81 k-points, further k-points of its own for the field's response): 46 s on 16 vCPUs (AMD EPYC)."]}}